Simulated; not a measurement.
{"material": "monolayer ZrS₃ on Ta₂Se", "family": "contacts to monolayer semiconductors", "design": {"channel": "ZrS3", "contact": "Ta2Se", "face": null}, "system": "monolayer ZrS₃ on Ta₂Se", "channel": "ZrS₃", "contact": "Ta₂Se", "contact_structure": "tetragonal", "contact_face": "(001)", "method": "One unstrained sheet on a slab of the contact, relaxed in r²SCAN+rVV10 by our DFT code, with 0.1 eV of Gaussian smearing, from a structure that the learned potential PET-MAD had chosen and relaxed. The free sheet's HSE06 band edges, with spin–orbit shifts from r²SCAN in VASP, are placed by the electrostatic potential at the sheet's innermost atoms. The values are the cells' weighted mean.", "check_against_measurements": {"summary": "Against published spectra of 18 monolayers on clean conductors (such as those of Bruix et al.), hole barriers were 0.20 eV off (root mean square, and 0.64 at worst), and the change from one channel to another 0.13 eV off, while three monolayer transistors' electron barriers (Xing et al. and Liu et al.) were 0.16 to 0.63 eV under the calculated ones. The change from one contact to another is much less sure: in those spectra it was 0.23 eV off, no better than predicting no change (0.20), and in devices, mostly of thicker flakes that were calculated as one sheet, it was 0.34 eV off against 0.42, a gain that rests on one laboratory's series, with only 5 of 14 large calculated changes measured at half their size or more. One more measured contact gave no result, as its relaxation didn't settle. A later comparison, with one spectrum each of MoSSe, WSSe, PtTe₂, phosphorene, arsenene and PbI₂ (such as that of Sakano et al.), was worse: their hole barriers were 0.38 eV off (0.73 for phosphorene), and a change of channel 0.41 eV, against 0.73 for predicting none. Beyond those, only the dichalcogenides of Mo and W, PtSe₂, InSe and GaSe were compared. The other properties, the metallic compounds and most of the other contacts weren't.", "properties": {"electron barrier": {"bar": "missed, with an error of 0.23 eV in a change of contact in spectra, against 0.20 for predicting no change, though it met the bar in devices and, over all the spectra, for a change of channel", "least_change_taken_as_resolved": "0.45 eV"}, "hole barrier": {"bar": "missed, with an error of 0.23 eV in a change of contact in spectra, against 0.20 for predicting no change, though it met the bar in devices and, over all the spectra, for a change of channel", "least_change_taken_as_resolved": "0.45 eV"}}, "failed": {"a barrier's change between two contacts, against spectra": "an error in a change of 0.23 eV, against a bar of 0.40 and 0.20 for predicting no change, though it beat that against devices"}}, "limits": "This is an ideal, clean and static contact to an undoped sheet, unlike a metal that is evaporated straight onto one. The free sheet's edges are moved rigidly, which leaves out the contact's screening of the gap and the mixing of their states. Barriers read from transistors can be far lower. Only pure Fe, Co and Ni have spin, and no charge density wave is looked for, though a contact's free top layer can relax into one. The sheet can shift one thin slab's work function by up to about 0.3 eV.", "definitions": "The electron barrier is the sheet's conduction edge less the Fermi level, and the hole barrier the Fermi level less its valence edge. The spacing is between the two facing planes of atoms. The work of separation parts the two without letting either relax.", "free_sheet": {"structure": "ZrSe₃ type", "lattice_A": [3.635, 5.155], "ionisation_energy_eV": 6.634, "electron_affinity_eV": 4.61}, "values": {"electron_barrier_eV": 0.115, "hole_barrier_eV": 1.909, "work_function_of_slab_underside_eV": 3.772, "vacuum_level_change_on_adding_sheet_eV": 0.996, "rigid_work_of_separation_J_per_m2": 0.357, "spacing_between_outer_planes_A": 3.274}, "cells": [{"contact_thickness": "1 layer", "contact_strains": [0.0267, -0.0347], "area_A2": 112.42, "weight": 1, "values": {"electron_barrier_eV": 0.115, "hole_barrier_eV": 1.909, "work_function_of_slab_underside_eV": 3.772, "vacuum_level_change_on_adding_sheet_eV": 0.996, "rigid_work_of_separation_J_per_m2": 0.357, "spacing_between_outer_planes_A": 3.274}, "largest_force_eV_per_A": 0.029, "structure_from_learned_potential": {"cell_A": [[7.269, 0.0, 0.0], [0.0, 15.464, 0.0], [0.0, 0.0, 30.444]], "symbols": ["Zr", "Zr", "S", "S", "S", "S", "S", "S", "Zr", "Zr", "S", "S", "S", "S", "S", "S", "Zr", "Zr", "S", "S", "S", "S", "S", "S", "Zr", "Zr", "S", "S", "S", "S", "S", "S", "Zr", "Zr", "S", "S", "S", "S", "S", "S", "Zr", "Zr", "S", "S", "S", "S", "S", "S", "Se", "Se", "Se", "Se", "Se", "Se", "Se", "Se", "Se", "Se", "Ta", "Ta", "Ta", "Ta", "Ta", "Ta", "Ta", "Ta", "Ta", "Ta", "Ta", "Ta", "Ta", "Ta", "Ta", "Ta", "Ta", "Ta", "Ta", "Ta", "Ta", "Ta", "Ta", "Ta", "Ta", "Ta", "Ta", "Ta", "Ta", "Ta", "Ta", "Ta", "Ta", "Ta", "Ta", "Ta", "Ta", "Ta", "Ta", "Ta", "Se", "Se", "Se", "Se", "Se", "Se", "Se", "Se", "Se", "Se"], "positions_A": [[7.245, 15.177, 21.872], [9.068, 17.759, 19.096], [7.257, 16.735, 17.499], [9.062, 16.208, 23.439], [7.248, 18.804, 17.514], [9.063, 19.296, 23.444], [7.251, 17.754, 20.946], [9.064, 20.332, 19.999], [7.246, 20.33, 21.877], [9.058, 22.911, 19.107], [7.236, 21.884, 17.496], [9.06, 21.363, 23.444], [7.245, 23.955, 17.529], [9.062, 24.454, 23.442], [7.244, 22.908, 20.955], [9.064, 25.487, 19.995], [7.245, 25.488, 21.874], [9.054, 28.061, 19.09], [7.247, 27.022, 17.496], [9.06, 26.521, 23.441], [7.223, 29.09, 17.49], [9.063, 29.606, 23.439], [7.242, 28.063, 20.94], [9.061, 30.642, 19.992], [10.88, 15.176, 21.87], [12.702, 17.762, 19.098], [10.9, 16.711, 17.522], [12.695, 16.208, 23.439], [10.879, 18.78, 17.48], [12.697, 19.296, 23.444], [10.884, 17.756, 20.946], [12.698, 20.332, 19.999], [10.88, 20.332, 21.878], [12.695, 22.907, 19.106], [10.865, 21.864, 17.528], [12.695, 21.363, 23.444], [10.885, 23.933, 17.516], [12.698, 24.454, 23.442], [10.879, 22.909, 20.954], [12.695, 25.487, 19.995], [10.88, 25.488, 21.875], [12.69, 28.062, 19.09], [10.883, 27.044, 17.464], [12.696, 26.521, 23.441], [10.852, 29.112, 17.522], [12.696, 29.606, 23.438], [10.877, 28.062, 20.94], [12.7, 30.642, 19.993], [5.811, 3.092, 14.25], [2.898, 1.547, 14.221], [0.002, 0.002, 14.225], [4.376, 6.191, 14.231], [1.459, 4.65, 14.268], [5.816, 10.822, 14.258], [2.9, 9.284, 14.235], [0.002, 7.738, 14.2], [4.373, 13.93, 14.234], [1.462, 12.381, 14.259], [0.723, 2.33, 13.007], [5.09, 0.777, 13.006], [2.186, 14.688, 13.008], [6.552, 5.405, 13.006], [3.634, 3.872, 13.012], [0.727, 10.065, 13.007], [5.087, 8.513, 13.005], [2.19, 6.957, 13.008], [6.551, 13.139, 13.011], [3.638, 11.604, 13.015], [5.812, 3.093, 11.389], [2.906, 1.547, 11.383], [0.001, -0.002, 11.387], [4.365, 6.184, 11.384], [1.456, 4.639, 11.394], [5.813, 10.825, 11.39], [2.906, 9.28, 11.385], [0.001, 7.731, 11.381], [4.365, 13.916, 11.385], [1.457, 12.371, 11.393], [0.727, 2.32, 9.843], [5.088, 0.773, 9.843], [2.181, 14.691, 9.843], [6.542, 5.412, 9.843], [3.635, 3.866, 9.843], [0.727, 10.052, 9.843], [5.088, 8.505, 9.843], [2.181, 6.959, 9.843], [6.542, 13.145, 9.843], [3.635, 11.598, 9.843], [5.815, 3.093, 8.229], [2.908, 1.546, 8.229], [0.0, 0.0, 8.229], [4.362, 6.186, 8.229], [1.454, 4.639, 8.229], [5.815, 10.825, 8.229], [2.908, 9.279, 8.229], [0.0, 7.732, 8.229], [4.362, 13.918, 8.229], [1.454, 12.372, 8.229], [0.727, 2.32, 7.0], [5.088, 0.773, 7.0], [2.181, 14.691, 7.0], [6.542, 5.412, 7.0], [3.635, 3.866, 7.0], [0.727, 10.052, 7.0], [5.088, 8.505, 7.0], [2.181, 6.959, 7.0], [6.542, 13.145, 7.0], [3.635, 11.598, 7.0]]}, "structure_after_dft": {"cell_A": [[7.269, 0.0, 0.0], [0.0, 15.464, 0.0], [0.0, 0.0, 30.444]], "symbols": ["Zr", "Zr", "S", "S", "S", "S", "S", "S", "Zr", "Zr", "S", "S", "S", "S", "S", "S", "Zr", "Zr", "S", "S", "S", "S", "S", "S", "Zr", "Zr", "S", "S", "S", "S", "S", "S", "Zr", "Zr", "S", "S", "S", "S", "S", "S", "Zr", "Zr", "S", "S", "S", "S", "S", "S", "Se", "Se", "Se", "Se", "Se", "Se", "Se", "Se", "Se", "Se", "Ta", "Ta", "Ta", "Ta", "Ta", "Ta", "Ta", "Ta", "Ta", "Ta", "Ta", "Ta", "Ta", "Ta", "Ta", "Ta", "Ta", "Ta", "Ta", "Ta", "Ta", "Ta", "Ta", "Ta", "Ta", "Ta", "Ta", "Ta", "Ta", "Ta", "Ta", "Ta", "Ta", "Ta", "Ta", "Ta", "Ta", "Ta", "Ta", "Ta", "Se", "Se", "Se", "Se", "Se", "Se", "Se", "Se", "Se", "Se"], "positions_A": [[7.245, 15.178, 21.853], [9.078, 17.762, 19.1], [7.263, 16.741, 17.51], [9.066, 16.212, 23.421], [7.263, 18.813, 17.529], [9.066, 19.294, 23.438], [7.256, 17.756, 20.962], [9.065, 20.333, 19.996], [7.248, 20.33, 21.87], [9.056, 22.911, 19.122], [7.233, 21.886, 17.515], [9.064, 21.364, 23.441], [7.244, 23.959, 17.555], [9.056, 24.461, 23.434], [7.242, 22.909, 20.981], [9.06, 25.489, 19.989], [7.24, 25.492, 21.86], [9.05, 28.06, 19.096], [7.244, 27.017, 17.518], [9.056, 26.531, 23.43], [7.223, 29.089, 17.49], [9.064, 29.606, 23.419], [7.234, 28.067, 20.953], [9.059, 30.643, 19.977], [10.88, 15.178, 21.848], [12.711, 17.766, 19.102], [10.91, 16.708, 17.544], [12.697, 16.212, 23.42], [10.89, 18.78, 17.48], [12.7, 19.294, 23.438], [10.889, 17.759, 20.962], [12.7, 20.333, 19.996], [10.882, 20.332, 21.87], [12.694, 22.905, 19.122], [10.858, 21.858, 17.563], [12.7, 21.364, 23.44], [10.892, 23.931, 17.535], [12.694, 24.46, 23.434], [10.876, 22.912, 20.981], [12.689, 25.488, 19.989], [10.875, 25.492, 21.865], [12.685, 28.061, 19.09], [10.874, 27.042, 17.473], [12.693, 26.53, 23.431], [10.848, 29.114, 17.539], [12.695, 29.607, 23.42], [10.873, 28.063, 20.953], [12.701, 30.644, 19.977], [5.813, 3.088, 14.257], [2.9, 1.546, 14.237], [0.002, -0.004, 14.239], [4.368, 6.187, 14.242], [1.455, 4.643, 14.266], [5.815, 10.823, 14.26], [2.901, 9.282, 14.242], [0.001, 7.733, 14.226], [4.368, 13.921, 14.242], [1.458, 12.376, 14.259], [0.723, 2.325, 13.014], [5.088, 0.774, 13.013], [2.183, 14.689, 13.012], [6.548, 5.406, 13.014], [3.633, 3.868, 13.019], [0.724, 10.06, 13.013], [5.086, 8.509, 13.012], [2.184, 6.957, 13.013], [6.547, 13.14, 13.015], [3.636, 11.601, 13.018], [5.813, 3.093, 11.39], [2.906, 1.548, 11.385], [0.0, 0.0, 11.385], [4.364, 6.185, 11.387], [1.455, 4.639, 11.392], [5.814, 10.826, 11.39], [2.906, 9.28, 11.386], [0.0, 7.732, 11.383], [4.364, 13.918, 11.386], [1.455, 12.372, 11.39], [0.727, 2.32, 9.849], [5.088, 0.773, 9.849], [2.181, 14.691, 9.849], [6.542, 5.412, 9.849], [3.635, 3.866, 9.849], [0.727, 10.052, 9.849], [5.088, 8.505, 9.849], [2.181, 6.959, 9.849], [6.542, 13.145, 9.849], [3.635, 11.598, 9.849], [5.815, 3.093, 8.227], [2.908, 1.546, 8.227], [0.0, 0.0, 8.227], [4.362, 6.186, 8.227], [1.454, 4.639, 8.227], [5.815, 10.825, 8.227], [2.908, 9.279, 8.227], [0.0, 7.732, 8.227], [4.362, 13.918, 8.227], [1.454, 12.372, 8.227], [0.727, 2.32, 6.986], [5.088, 0.773, 6.986], [2.181, 14.691, 6.986], [6.542, 5.412, 6.986], [3.635, 3.866, 6.986], [0.727, 10.052, 6.986], [5.088, 8.505, 6.986], [2.181, 6.959, 6.986], [6.542, 13.145, 6.986], [3.635, 11.598, 6.986]]}}], "notes_on_the_results": {"notes": ["in the slab's own method the sheet's conduction edge lies at −0.10 eV from the Fermi level, so with 0.1 eV of smearing electrons enter that band and hold the Fermi level there; the electron barrier uses HSE06's edge with its spin–orbit shift, which lies at +0.21 eV from that one"]}, "run_times": ["starting structure from the learned potential PET-MAD (108 atoms): 31 s on 16 vCPUs (AMD EPYC).", "r²SCAN+rVV10 relaxation in our DFT code (108 atoms): 261 s on 60 vCPUs (AMD EPYC).", "r²SCAN+rVV10 single point in our DFT code (108 atoms): 291 s on 60 vCPUs (Intel Xeon).", "r²SCAN+rVV10 single points on the whole and its two parts in our DFT code (108 atoms): 150 s on 60 vCPUs (AMD EPYC)."]}